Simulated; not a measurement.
{"formula": "BaTi6O13", "space_group": "P-1", "property": "large polarons", "method": {"name": "r²SCAN, by Fröhlich's model and Feynman's solution of it, from the band masses, the Born charges and the vibrations at Γ", "program": "dft", "known_error": "In our tests on six simple semiconductors and halides, the electrons' coupling lay within 20% of the value that follows from measurements in five (listed by Devreese, arXiv:cond-mat/0004497) and was half of it in CuCl (whose measured phonon we took from memory), and holes, edges of d or f bands and compounds of Pb, Bi or Po weren't tested."}, "notes": ["Masses are in electron masses, at the polar phonons' energy from each band edge, and α is the Fröhlich coupling. The model leaves out short-range forces, which can trap a carrier whatever its α.", "Here k is in the reciprocal vectors of the cell that is given.", "The remaining notes are on the crystal's structure and ground state.", "In a wide-gap oxide of Ti, V, Nb, Ta, Mo or W, the gap in r²SCAN is typically 0 to 15% below the measured edge of absorption, by our tests."], "structure": {"cell": {"a": 7.481, "b": 7.538, "c": 9.893, "alpha": 72.44, "beta": 74.54, "gamma": 60.99}, "sites": [["Ba", "2i", 0.1756, 0.0313, 0.1307], ["Ti", "2i", 0.092, 0.1554, 0.503], ["Ti", "2i", 0.1812, 0.3716, 0.7517], ["Ti", "2i", 0.255, 0.5079, 0.2793], ["Ti", "2i", 0.2907, 0.5411, 0.981], ["Ti", "2i", 0.3691, 0.7247, 0.5029], ["Ti", "2i", 0.4218, 0.9165, 0.7682], ["O", "2i", 0.0472, 0.4147, 0.3743], ["O", "2i", 0.0628, 0.6754, 0.1405], ["O", "2i", 0.1017, 0.8739, 0.5995], ["O", "2i", 0.1301, 0.5421, 0.8721], ["O", "2i", 0.1909, 0.7116, 0.3767], ["O", "2i", 0.2236, 0.1513, 0.6397], ["O", "2i", 0.2406, 0.8288, 0.8905], ["O", "2i", 0.3317, 0.9899, 0.3875], ["O", "2i", 0.3442, 0.2924, 0.1395], ["O", "2i", 0.3734, 0.1309, 0.853], ["O", "2i", 0.3817, 0.4457, 0.6092], ["O", "2i", 0.4446, 0.5827, 0.117], ["O", "2i", 0.4827, 0.2763, 0.3665]], "relaxed_in": "r²SCAN", "starting_structure": "a measured one from the Crystallography Open Database"}, "values": {"electron_frohlich_coupling": null, "electron_polaron_binding_meV": null, "electron_polaron_mass_m_e": null, "hole_frohlich_coupling": 3.81, "hole_polaron_binding_meV": 339, "hole_polaron_mass_m_e": 13, "mean_longitudinal_polar_phonon_meV": 84}, "ground_state": {"method": "r²SCAN", "program": "dft", "energy_above_hull_meV_per_atom": 1, "magnetic_order": "none"}, "notes_on_the_results": {"notes": ["ε∞ is 5.63 and ε₀ is 46.1, and 1/ε∞ − 1/ε₀, as a mean over directions, is 0.156. The longitudinal polar modes that screen most lie between 53 and 105 meV.", "Electrons, at the zone-boundary point k = (0, 0.5, 0.5): the conductivity mass is 5.7, and α uses ⟨√m⟩² = 5.8. Summed over the polar modes, α is 4.82, and with a mean phonon of 84 meV the length √(ħ/2mω) is 2.8 Å. The polaron is bound by 436 meV, and its mass is 29. With the band's anisotropy, the coupling adds to the polaron's mass, to first order, as α = 6.49 would in a round band. By direction and band, the masses run from about 1.3 to 35 or more, so one mass stands for them only roughly. The polaron's binding and mass are unsure, and α is rough, since the length is too short for a model that treats the crystal as a continuum. Many carriers would lie further from the edge than the band was followed, so the conductivity mass and the polaron's mass are rough. None of these numbers for the electrons counts as a value, since in r²SCAN another valley at a point near k = (0.49, 0.53, 0.13), or a flat stretch of the band, lies within 0.05 eV of their edge, and the model leaves that out.", "Holes, at the zone-boundary point k = (0, 0, 0.5): the conductivity mass is 4.8, and α uses ⟨√m⟩² = 3.6. Summed over the polar modes, α is 3.81, and with a mean phonon of 84 meV the length √(ħ/2mω) is 3.5 Å. The polaron is bound by 339 meV, and its mass is 13. With the band's anisotropy, the coupling adds to the polaron's mass, to first order, as α = 4.35 would in a round band. By direction and band, the masses run from about 1.8 to 7.3 or more, so one mass stands for them only roughly. So heavy a carrier, with so short a length, may really be a small polaron, which this model doesn't describe. Many carriers would lie further from the edge than the band was followed, so the conductivity mass and the polaron's mass are rough. The band is no ellipsoid, and by a rough estimate its warping could change the polaron's mass by a tenth to a fifth.", "Each band within 0.12 eV of an edge is calculated out to 0.4 Å⁻¹ from it, and interpolated smoothly between the calculated directions. The conductivity mass is from the carriers' mean squared speed in those bands, by Boltzmann's weights. Their kT is set to two fifths of the phonons' energy, so that a parabolic band's current would be carried at that energy.", "For the coupling and the range of masses, a band is taken as a parabola in each direction, which understates α and the polaron's mass where it flattens further out. Where it doesn't reach the phonons' energy, the parabola is fitted where it comes nearest to that, and is rough. In the coupling, a split-off band counts by its Boltzmann factor at 300 K, or is left out if it's over 0.04 eV away and flat in some direction. A polaron's mass is the conductivity mass times the factor that Feynman's whole solution gives for the ellipsoid that best fits its band."]}, "run_times": {"this_property": ["r²SCAN DFPT Γ-point phonons, permittivity and Born charges with their ground state (40 atoms, 3×3×3 k-mesh, 4×4×4 k-mesh for the field's response in a reduced basis): 67 min on 16 vCPUs (AMD EPYC).", "r²SCAN single point with band energies, 4 runs (40 atoms, 3×3×3 k-mesh): from 14 s (bands at 37 k-points) to 2.3 min (bands at 189 k-points) on 16 vCPUs (AMD EPYC), summing to 3.5 min.", "Together these used 19 vCPU-hours."]}}